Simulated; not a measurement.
{"formula": "ZnTe6O13", "space_group": "R-3", "property": "electric field gradients and quadrupole couplings", "method": {"name": "r²SCAN", "program": "dft", "known_error": "In our tests on 74 crystals, 83 quadrupole couplings of various elements lay typically 10% from the measured ones, and within 25% four times in five, though small ones can be far off."}, "notes": ["The gradients are for atoms at rest. Vzz is the tensor's principal value of largest size. A coupling is the size of eQVzz/h, for the isotope's tabulated quadrupole moment Q (Stone, IAEA, INDC(NDS)-0833, 2021). A site's number counts its element's sites in the structure's order.", "Spin–orbit coupling is left out, which can move the gradients at and beside Te. In our tests it moved some heavy elements' by next to nothing, and Bi's in Bi₂Se₃ by over half.", "The remaining notes are on the crystal's structure and ground state.", "The gap in r²SCAN is typically 20 to 30% too narrow, by our tests."], "caution": "Some of these results are doubtful; see the notes after them.", "structure": {"cell": {"a": 10.197, "c": 19.157}, "sites": [["Zn", "6c", 0, 0, 0.2419], ["Te", "18f", 0.0624, 0.2329, 0.9088], ["Te", "18f", 0.0826, 0.2377, 0.4041], ["O", "6c", 0, 0, 0.4124], ["O", "18f", -0.0009, 0.7478, 0.4476], ["O", "18f", 0.0521, 0.1946, 0.813], ["O", "18f", 0.0548, 0.183, 0.0704], ["O", "18f", 0.0894, 0.8854, 0.3072]], "relaxed_in": "r²SCAN", "starting_structure": "a measured one from the Crystallography Open Database"}, "values": {"sites": {"Zn": {"Vzz_1e21_V_per_m2": 0.78, "asymmetry": 0.0, "Vzz_axis": "along c", "isotope": "67Zn", "quadrupole_coupling_size_MHz": 2.31, "highest_NQR_line_MHz": 0.693}, "Te1": {"Vzz_1e21_V_per_m2": -56.0, "asymmetry": 0.28}, "Te2": {"Vzz_1e21_V_per_m2": -50.5, "asymmetry": 0.54}, "O1": {"Vzz_1e21_V_per_m2": -11.0, "asymmetry": 0.0, "isotope": "17O", "quadrupole_coupling_size_MHz": 6.79, "highest_NQR_line_MHz": 2.04}, "O2": {"Vzz_1e21_V_per_m2": 12.0, "asymmetry": 0.36, "isotope": "17O", "quadrupole_coupling_size_MHz": 7.43, "highest_NQR_line_MHz": 2.18}, "O3": {"Vzz_1e21_V_per_m2": 11.9, "asymmetry": 0.3, "isotope": "17O", "quadrupole_coupling_size_MHz": 7.38, "highest_NQR_line_MHz": 2.18}, "O4": {"Vzz_1e21_V_per_m2": 12.3, "asymmetry": 0.45, "isotope": "17O", "quadrupole_coupling_size_MHz": 7.64, "highest_NQR_line_MHz": 2.21}, "O5": {"Vzz_1e21_V_per_m2": 9.17, "asymmetry": 0.86, "isotope": "17O", "quadrupole_coupling_size_MHz": 5.67, "highest_NQR_line_MHz": 1.53}}}, "ground_state": {"method": "r²SCAN", "program": "dft", "energy_above_hull_meV_per_atom": 8, "magnetic_order": "none"}, "notes_on_the_results": {"notes": ["Where the asymmetry is near 1, Vzz's sign and axis say little."]}, "run_times": {"this_property": ["r²SCAN single point with electric field gradients (40 atoms, 81 k-points): 17 s on 16 vCPUs (AMD EPYC)."]}}